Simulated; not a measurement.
{"material": "Pnma Ni₂Si(101) on P-6m2 NbN(10-11)", "family": "joints between two conductors", "design": {"substrate": "NbN P-6m2", "film": "Ni2Si", "fit": 1}, "method": "One abrupt interface between two stoichiometric slabs in vacuum, at 0 K, with the film strained to the substrate. Indices are on the axes of each space group's standard setting. Each crystal was relaxed beforehand in r²SCAN+rVV10 in VASP. The learned potential PET-MAD ranked its faces and endings, and with D3 chose the arrangement, and but for magnetic metals and some other magnets set the film's thinning and inner displacements and each slab's far face, which DFT holds as they are. r²SCAN+rVV10 in our DFT code (PAW, 480 eV, dipole correction) relaxed up to 6 Å on each side of the interface, and the same atoms of each slab alone, for up to three pairs of endings. The values are those of the pair with the highest work of separation less the cost of its two cuts, which is the potential's less what the bare slabs gain in DFT.", "check_against_measurements": {"summary": "The works were compared with published values for 30 pairs. The 6 pairs of solid elements, whose values rest on estimated surface energies, were 0.27 J/m² off (root mean square), but the 24 of a metal on a carbide, nitride or boride, mostly measured as liquid drops and then raised by 28% (the median by which the solid metals' calculated surface energies exceed their liquids' measured surface tensions), were 1.3 J/m² too high on average, and their differences hardly beat predicting none (1.15 against 1.26 J/m²). The work functions of 41 faces, nearly all of elements, were 0.31 eV off, and 0.11 eV too low on average. Works between other compounds, and the distance, are unchecked. About a fifth of the library was added after this comparison: most of its magnets, ordered alloys and semimetals, every crystal of over 24 atoms, and those with Pr, Nd or a noble gas.", "properties": {"work of separation": {"bar": "missed, with an error in a change of 1.18 J/m², against a bar of 0.45 and 1.44 for predicting no change", "least_change_taken_as_resolved": "1.45 J/m²"}, "contact potential": {"bar": "missed, with an error in a change of 0.41 eV, against a bar of 0.30 and 0.82 for predicting no change", "least_change_taken_as_resolved": "0.45 eV"}}}, "warnings": ["Nothing tests whether the two crystals would react, or whether this interface could be grown. Other faces, endings or oxygen contents can give very different values."], "substrate": {"formula": "NbN", "space_group": "P-6m2", "lattice_lengths_A": [2.948, 2.948, 2.873], "face": "(10-11)", "cells_in_the_ending": 1, "outer_planes_before_relaxing": "Nb, N at 0.3 Å, Nb at 1.9 Å, N at 2.2 Å", "bare_work_function_eV": 3.64}, "film": {"formula": "Ni2Si", "space_group": "Pnma", "lattice_lengths_A": [4.913, 3.698, 6.996], "face": "(101)", "cells_in_the_ending": 1, "outer_planes_before_relaxing": "NiSi, Ni₂ at 0.5 Å, NiSi at 1.0 Å, NiSi at 2.1 Å", "note": "The lattice lengths are the unstrained crystal's, and the bare levels the strained film's.", "bare_work_function_eV": 4.85}, "fit": "2 cells of Ni₂Si(101) on 6 of NbN(10-11), with [010] along [10-1-2], in 68.0 Å² and 156 atoms; the film is strained by +3.9% and +3.5% in the plane and −4.1% along its normal", "values": {"work_of_separation_J_per_m2": 3.91, "shortest_distance_across_A": 2.01, "contact_potential_eV": 1.2}, "standard_errors": {"work_of_separation_J_per_m2": 0.03, "contact_potential_eV": 0.05, "shortest_distance_across_A": 0.07}, "definitions": {"work_of_separation_J_per_m2": "The energy to part the interface into two relaxed slabs, with the film still strained.", "shortest_distance_across_A": "The shortest distance between an atom of the substrate and one of the film.", "contact_potential_eV": "The film's work function less the substrate's, on the bare faces that join.", "standard_errors": "Rough allowances for tied endings, a field in a slab, charge in r²SCAN's bands or a semimetal's gap on the k-mesh. They aren't statistical, and leave out the method's own error."}, "search": ["the learned potential PET-MAD, with D3's dispersion, relaxed 48 placings of 3 pairs of endings, and has a work of separation of 4.11 J/m² for this one", "NbN ends, before relaxing and in one cell of its face, in Nb, N at 0.3 Å, Nb at 1.9 Å, N at 2.2 Å", "Ni₂Si ends, before relaxing and in one cell of its face, in NiSi, Ni₂ at 0.5 Å, NiSi at 1.0 Å, NiSi at 2.1 Å"], "other_endings": ["in the same DFT with Ni₂Si ending in NiSi, Ni₂Si at 0.7 Å, Ni at 1.2 Å, NiSi at 2.2 Å, which ranks 0.11 J/m² behind: contact potential +1.30 eV and work of separation 3.85 J/m² (its joined cell's furthest atom, of Ni, moved 0.56 Å)", "in the same DFT with Ni₂Si ending in Ni₂Si, NiSi at 0.8 Å, NiSi at 1.8 Å, Ni₂Si at 2.4 Å, which ranks 0.54 J/m² behind: contact potential +1.00 eV and work of separation 3.52 J/m² (its joined cell's furthest atom, of Ni, moved 0.84 Å)", "another pair of endings ties with the first, in this ranking or in the potential's alone, so its values could have come first"], "bonding": "shortest distance across 2.01 Å (Ni–N, the film's atom first); contacts within 1.17 times their covalent radii and 0.7 Å of both atoms' shortest: Ni–N 5.9 per nm² at 2.01–2.11 Å, Ni–Nb 13.2 per nm² at 2.39–3.04 Å, Si–Nb 8.8 per nm² at 2.49–3.00 Å", "structure": {"cell_A": [[0.0, 7.687, 0.0], [-8.844, 0.0, 0.0], [0.0, 0.0, 38.4]], "symbols": "N Nb N Nb N Nb N Nb N Nb N Nb N Nb N Nb N Nb N Nb N Nb N Nb N Nb N Nb N Nb N Nb N Nb N Nb N Nb N Nb N Nb N Nb N Nb N Nb N Nb N Nb N Nb N Nb N Nb N Nb N Nb N Nb N Nb N Nb N Nb N Nb N Nb N Nb N Nb N Nb N Nb N Nb Ni Si Ni Ni Ni Si Si Ni Ni Ni Si Ni Ni Si Ni Ni Ni Si Si Ni Ni Ni Si Ni Ni Si Ni Ni Ni Si Si Ni Ni Ni Si Ni Ni Si Ni Ni Ni Si Si Ni Ni Ni Si Ni Ni Si Ni Ni Ni Si Si Ni Ni Ni Si Ni Ni Si Ni Ni Ni Si Si Ni Ni Ni Si Ni", "substrate_atoms": 84, "positions_from_the_learned_potential_A": [[-4.42, 6.73, 7.32], [-5.89, 5.25, 7.56], [-4.42, 4.69, 9.14], [-4.42, 6.88, 9.44], [-5.9, 6.38, 11.06], [-4.42, 4.75, 11.37], [-5.9, 4.24, 12.96], [-5.9, 6.44, 13.28], [-4.43, 5.93, 14.88], [-5.89, 4.31, 15.2], [-5.9, 7.63, 16.81], [-4.43, 6.02, 17.18], [-5.92, 5.52, 18.75], [-7.33, 3.76, 19.04], [-2.95, 2.88, 7.32], [-4.42, 1.41, 7.56], [-2.95, 0.85, 9.14], [-2.95, 3.04, 9.44], [-4.42, 2.54, 11.06], [-2.95, 0.9, 11.37], [-4.42, 0.39, 12.96], [-4.42, 2.6, 13.28], [-2.95, 2.1, 14.87], [-4.42, 0.44, 15.19], [-4.42, 3.81, 16.77], [-2.94, 2.15, 17.09], [-4.41, 1.69, 18.53], [-5.94, 0.1, 19.06], [-1.47, 6.73, 7.32], [-2.94, 5.25, 7.56], [-1.47, 4.69, 9.14], [-1.47, 6.88, 9.44], [-2.95, 6.38, 11.06], [-1.47, 4.75, 11.37], [-2.95, 4.24, 12.96], [-2.95, 6.44, 13.28], [-1.48, 5.94, 14.87], [-2.95, 4.31, 15.2], [-2.95, 7.65, 16.8], [-1.5, 6.01, 17.14], [-2.98, 5.55, 18.72], [-4.42, 3.77, 19.01], [-8.84, 2.88, 7.32], [-1.47, 1.41, 7.56], [-8.84, 0.85, 9.14], [-8.84, 3.04, 9.44], [-1.47, 2.54, 11.06], [-8.84, 0.9, 11.37], [-1.47, 0.39, 12.96], [-1.47, 2.6, 13.28], [-0.0, 2.09, 14.85], [-1.47, 0.45, 15.19], [-1.48, 3.81, 16.8], [-8.83, 2.17, 17.08], [-1.4, 1.71, 18.66], [-2.94, 0.09, 19.1], [-7.37, 6.73, 7.32], [-8.84, 5.25, 7.56], [-7.37, 4.69, 9.14], [-7.37, 6.88, 9.44], [-8.84, 6.38, 11.06], [-7.37, 4.75, 11.37], [-0.0, 4.24, 12.96], [-8.84, 6.44, 13.28], [-7.37, 5.94, 14.88], [-0.0, 4.31, 15.2], [-8.84, 7.64, 16.77], [-7.37, 5.99, 17.16], [-0.04, 5.52, 18.69], [-1.49, 3.85, 19.04], [-5.9, 2.88, 7.32], [-7.36, 1.41, 7.56], [-5.9, 0.85, 9.14], [-5.89, 3.04, 9.44], [-7.37, 2.54, 11.06], [-5.9, 0.9, 11.37], [-7.37, 0.39, 12.96], [-7.37, 2.6, 13.28], [-5.89, 2.09, 14.85], [-7.37, 0.44, 15.19], [-7.38, 3.82, 16.78], [-5.88, 2.15, 17.06], [-7.36, 1.69, 18.53], [-0.01, 0.02, 18.97], [-2.66, 7.58, 31.08], [-7.61, 5.66, 30.78], [-6.36, 7.58, 30.67], [-4.25, 5.66, 30.77], [-0.08, 7.58, 30.45], [-1.68, 5.66, 30.39], [-4.34, 7.58, 29.53], [-6.03, 5.65, 29.07], [-1.94, 7.58, 28.81], [-0.03, 5.66, 28.73], [-7.47, 7.58, 28.59], [-3.64, 5.66, 28.3], [-5.43, 7.57, 27.48], [-1.7, 5.66, 27.14], [-0.31, 7.59, 26.97], [-7.13, 5.65, 26.93], [-3.01, 7.58, 26.61], [-4.79, 5.65, 26.32], [-7.21, 7.6, 25.65], [-0.23, 5.67, 25.31], [-4.87, 7.59, 25.0], [-2.89, 5.66, 24.93], [-1.54, 7.57, 24.75], [-6.61, 5.69, 24.53], [-8.35, 7.55, 23.68], [-4.6, 5.62, 23.32], [-3.21, 7.49, 23.09], [-1.21, 5.74, 22.98], [-5.95, 7.46, 22.84], [-7.69, 5.67, 22.46], [-1.45, 7.53, 21.48], [-3.01, 5.51, 20.96], [-7.72, 7.62, 21.19], [-5.93, 5.55, 20.83], [-4.48, 7.5, 21.18], [-0.37, 5.67, 20.64], [-2.66, 3.73, 31.08], [-7.61, 1.81, 30.78], [-6.36, 3.73, 30.67], [-4.25, 1.81, 30.77], [-0.08, 3.74, 30.45], [-1.68, 1.81, 30.39], [-4.34, 3.74, 29.53], [-6.03, 1.81, 29.07], [-1.94, 3.74, 28.81], [-0.03, 1.82, 28.73], [-7.47, 3.73, 28.59], [-3.64, 1.82, 28.3], [-5.43, 3.73, 27.48], [-1.7, 1.82, 27.14], [-0.31, 3.75, 26.97], [-7.13, 1.81, 26.93], [-3.01, 3.73, 26.61], [-4.79, 1.81, 26.32], [-7.21, 3.73, 25.62], [-0.2, 1.8, 25.29], [-4.91, 3.72, 25.01], [-2.9, 1.79, 24.95], [-1.55, 3.72, 24.86], [-6.6, 1.8, 24.43], [-8.5, 3.76, 23.71], [-4.57, 1.78, 23.34], [-3.17, 3.76, 23.23], [-1.3, 1.71, 23.04], [-6.17, 3.83, 22.95], [-7.89, 1.78, 22.5], [-1.43, 3.77, 21.75], [-3.21, 1.86, 21.43], [-7.96, 3.66, 21.3], [-5.89, 1.84, 21.34], [-4.56, 3.75, 21.48], [-0.81, 1.86, 20.62]], "relaxed_positions_A": [[-4.42, 6.73, 7.32], [-5.89, 5.25, 7.56], [-4.42, 4.69, 9.14], [-4.42, 6.88, 9.44], [-5.9, 6.38, 11.06], [-4.42, 4.75, 11.37], [-5.9, 4.24, 12.96], [-5.9, 6.44, 13.28], [-4.42, 5.94, 14.88], [-5.89, 4.3, 15.18], [-5.89, 7.63, 16.78], [-4.42, 6.0, 17.15], [-5.91, 5.49, 18.7], [-7.32, 3.78, 19.02], [-2.95, 2.88, 7.32], [-4.42, 1.41, 7.56], [-2.95, 0.85, 9.14], [-2.95, 3.04, 9.44], [-4.42, 2.54, 11.06], [-2.95, 0.9, 11.37], [-4.42, 0.39, 12.96], [-4.42, 2.6, 13.28], [-2.94, 2.09, 14.86], [-4.42, 0.44, 15.18], [-4.41, 3.8, 16.76], [-2.93, 2.15, 17.08], [-4.4, 1.67, 18.51], [-5.93, 0.1, 19.05], [-1.47, 6.73, 7.32], [-2.94, 5.25, 7.56], [-1.47, 4.69, 9.14], [-1.47, 6.88, 9.44], [-2.95, 6.38, 11.06], [-1.47, 4.75, 11.37], [-2.95, 4.24, 12.96], [-2.95, 6.44, 13.28], [-1.48, 5.94, 14.87], [-2.95, 4.3, 15.19], [-2.94, 7.64, 16.8], [-1.49, 6.0, 17.11], [-2.96, 5.51, 18.68], [-4.41, 3.78, 18.99], [-8.84, 2.88, 7.32], [-1.47, 1.41, 7.56], [-8.84, 0.85, 9.14], [-8.84, 3.04, 9.44], [-1.47, 2.54, 11.06], [-8.84, 0.9, 11.37], [-1.47, 0.39, 12.96], [-1.47, 2.6, 13.28], [0.0, 2.09, 14.86], [-1.47, 0.45, 15.18], [-1.47, 3.81, 16.78], [-8.82, 2.15, 17.07], [-1.39, 1.68, 18.65], [-2.94, 0.08, 19.06], [-7.37, 6.73, 7.32], [-8.84, 5.25, 7.56], [-7.37, 4.69, 9.14], [-7.37, 6.88, 9.44], [-8.84, 6.38, 11.06], [-7.37, 4.75, 11.37], [0.0, 4.24, 12.96], [-8.84, 6.44, 13.28], [-7.37, 5.93, 14.87], [0.0, 4.3, 15.18], [-8.83, 7.64, 16.76], [-7.36, 5.99, 17.12], [-0.02, 5.5, 18.66], [-1.44, 3.84, 19.01], [-5.9, 2.88, 7.32], [-7.36, 1.41, 7.56], [-5.9, 0.85, 9.14], [-5.89, 3.04, 9.44], [-7.37, 2.54, 11.06], [-5.9, 0.9, 11.37], [-7.37, 0.39, 12.96], [-7.37, 2.6, 13.28], [-5.89, 2.09, 14.85], [-7.36, 0.44, 15.18], [-7.37, 3.81, 16.76], [-5.87, 2.14, 17.05], [-7.34, 1.68, 18.51], [0.01, -0.0, 18.96], [-2.68, 7.57, 31.15], [-7.63, 5.65, 30.85], [-6.38, 7.57, 30.74], [-4.26, 5.65, 30.83], [-0.1, 7.58, 30.52], [-1.7, 5.65, 30.45], [-4.36, 7.58, 29.6], [-6.05, 5.65, 29.14], [-1.96, 7.58, 28.87], [-0.04, 5.66, 28.79], [-7.49, 7.58, 28.66], [-3.66, 5.66, 28.37], [-5.45, 7.57, 27.55], [-1.72, 5.66, 27.21], [-0.33, 7.59, 27.04], [-7.15, 5.65, 26.99], [-3.03, 7.57, 26.67], [-4.8, 5.65, 26.39], [-7.28, 7.59, 25.68], [-0.28, 5.66, 25.35], [-4.95, 7.59, 25.09], [-2.89, 5.66, 24.99], [-1.57, 7.57, 24.75], [-6.68, 5.69, 24.55], [-8.38, 7.55, 23.7], [-4.66, 5.63, 23.47], [-3.29, 7.51, 23.19], [-1.25, 5.71, 22.97], [-5.94, 7.48, 22.86], [-7.75, 5.64, 22.48], [-1.58, 7.49, 21.5], [-2.94, 5.49, 20.78], [-7.72, 7.61, 21.19], [-6.03, 5.59, 20.81], [-4.45, 7.45, 21.19], [-0.37, 5.68, 20.63], [-2.68, 3.73, 31.15], [-7.63, 1.81, 30.85], [-6.38, 3.73, 30.74], [-4.26, 1.81, 30.83], [-0.1, 3.73, 30.52], [-1.7, 1.81, 30.45], [-4.36, 3.73, 29.6], [-6.05, 1.81, 29.14], [-1.96, 3.74, 28.87], [-0.04, 1.81, 28.79], [-7.49, 3.73, 28.66], [-3.66, 1.81, 28.37], [-5.45, 3.73, 27.55], [-1.72, 1.82, 27.21], [-0.33, 3.74, 27.04], [-7.15, 1.81, 26.99], [-3.03, 3.73, 26.67], [-4.8, 1.81, 26.39], [-7.3, 3.73, 25.63], [-0.26, 1.8, 25.36], [-5.0, 3.72, 25.1], [-2.91, 1.79, 24.99], [-1.59, 3.72, 24.86], [-6.65, 1.79, 24.47], [-8.54, 3.71, 23.71], [-4.63, 1.8, 23.41], [-3.27, 3.75, 23.31], [-1.28, 1.67, 23.03], [-6.18, 3.85, 22.94], [-7.85, 1.77, 22.51], [-1.54, 3.74, 21.74], [-3.28, 1.85, 21.5], [-8.04, 3.63, 21.29], [-5.85, 1.87, 21.31], [-4.55, 3.83, 21.48], [-0.86, 1.8, 20.63]], "largest_force_eV_per_A": 0.033}, "run_times": ["structure search with the learned potential PET-MAD and D3 (156 atoms): 518 s on 16 vCPUs (AMD EPYC).", "r²SCAN+rVV10 relaxation of a slab in our DFT code, 7 runs (72 to 156 atoms): 66 to 336 s each on 16 vCPUs (AMD EPYC, Intel Xeon).", "r²SCAN+rVV10 single point of a slab in our DFT code, 7 runs (72 to 156 atoms): 56 to 884 s each on 16 vCPUs (AMD EPYC, Intel Xeon)."]}